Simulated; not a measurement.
{"formula": "EuBr2", "space_group": "P4/n", "property": "Mössbauer parameters", "of": {"nucleus": "151Eu"}, "method": {"name": "r²SCAN+rVV10", "program": "dft", "known_error": "In our tests its isomer shifts missed 26 measured ones by 1.3 mm/s on average, of a range of 14."}, "notes": ["The parameters are for atoms at rest. Velocities are for the γ ray of 21.54 keV. The coupling is eQVzz, for the ground level's tabulated quadrupole moment Q of +903 mb (Stone, IAEA, INDC(NDS)-0833, 2021). A site's number counts its element's sites in the structure's order.", "The isomer shift is against EuF₃, from the density at the nucleus by a straight line that is fitted to the measured shifts of 26 sites. It spreads the shifts of Eu(II) about half as widely again as they are measured. For Eu(III) it has held only in oxides and a fluoride. Beside Cl and Br, r²SCAN left that ion partly divalent, and its shift 4 mm/s too low. We haven't compared this nucleus's calculated couplings with measured ones.", "Spin–orbit coupling is left out, which can move the gradients at and beside Eu. In our tests it moved some heavy elements' by next to nothing, and Bi's in Bi₂Se₃ by over half.", "The gradients are those of the magnetic state, whose order, uneven filling of the orbitals or slight distortion can give a site a gradient or an asymmetry that the structure's symmetry forbids.", "The line was fitted to shifts from −13.6 to +0.8 mm/s, so one outside that range may be further off.", "The remaining notes are on the crystal's structure and ground state.", "r²SCAN can make the volume of a compound of divalent Eu 5% too small.", "Going by its formulas, the lowest mixture of competing phases holds more trivalent Eu than the crystal does. r²SCAN binds that ion too weakly, and so puts the crystal too low against that mixture, by up to about 40 meV per atom.", "r²SCAN puts europium's filled 4f states too high, so the real gap may be much wider than r²SCAN's.", "r²SCAN+rVV10 can choose the wrong magnetic order, or give one to a crystal that really has none."], "values": {"sites": {"Eu1": {"isomer_shift_mm_per_s": -14.2, "quadrupole_coupling_mm_per_s": 2.79, "Vzz_1e21_V_per_m2": 2.22, "asymmetry": 0, "Vzz_axis": "along c"}, "Eu2": {"isomer_shift_mm_per_s": -14.5, "quadrupole_coupling_mm_per_s": 10.19, "Vzz_1e21_V_per_m2": 8.11, "asymmetry": 0.43, "Vzz_axis": "at 71° to its shortest bond (to Br)"}}, "mean_isomer_shift_mm_per_s": -14.4}, "structure": {"origin_choice": 2, "cell": {"a": 11.449, "c": 6.991}, "sites": [["Eu", "2c", 0.25, 0.25, 0.1365], ["Eu", "8g", 0.0896, 0.5993, 0.2494], ["Br", "2a", 0.25, 0.75, 0], ["Br", "2b", 0.25, 0.75, 0.5], ["Br", "8g", 0.0392, 0.3415, 0.3723], ["Br", "8g", 0.0417, 0.1618, 0.8896]], "relaxed_in": "r²SCAN+rVV10", "starting_structure": "a calculated one from the Materials Project"}, "ground_state": {"method": "r²SCAN+rVV10", "program": "dft", "energy_above_hull_meV_per_atom": 0, "magnetic_order": "ferromagnetic"}, "notes_on_the_results": {"notes": ["No hyperfine field is given, since in our tests at Eu and Gd its contact part was 3 to 8 times the whole measured field."]}, "run_times": {"this_property": ["r²SCAN+rVV10 single point with electric field gradients (30 atoms, 72 k-points, spin-polarised): 1.9 min on 16 vCPUs (AMD EPYC)."]}}